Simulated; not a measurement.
{"formula": "C12H12Cl2N2O3", "space_group": "P-1", "property": "relaxed structure and formation energy", "method": {"name": "r²SCAN+rVV10", "program": "dft", "known_error": "On molecular and organic crystals with hydrogen in our tests, none with a Hubbard U, it put 14 formation energies 0.1 eV per atom below their measured enthalpies, and made volumes 5% too small, on average. Its competing phases and elements may have used any of our builds. Put on one zero, their energies agreed within 0.13 meV per atom in nine of ten, but about one magnetic run in fifty ended in another state."}, "notes": ["The hull is built from a list of measured and predicted phases of these elements, in the same method. Most of those were relaxed by a learned potential and then loosely by DFT, which in a few left the potential's cell as it was.", "The formation energy leaves out zero-point energy, which matters with so much hydrogen, and in our tests those of compounds rich in N–H bonds lay 0.06 to 0.19 eV per atom below their measured enthalpies.", "The cohesive energy is relative to free atoms, and not to free molecules.", "An organic compound can lie far above the hull and still keep, since its bonds change only over high barriers.", "The groups are judged by their atoms' distances, and leave out bonds to metals.", "A label such as C1 counts that element's sites, in the structure's order.", "The formation energy is relative to graphite, H₂ molecules, O₂ molecules, N₂ molecules and Cl₂ molecules.", "Our list of phases has no other structure of this formula, so none was compared.", "In a crystal of molecules, the gap in r²SCAN+rVV10 was typically 35 to 45% narrower than by G₀W₀ in our tests."], "structure": {"cell": {"a": 8.481, "b": 9.352, "c": 9.811, "alpha": 118, "beta": 107.84, "gamma": 95.62}, "sites": [["C", "2i", 0.0179, 0.3535, 0.1673], ["C", "2i", 0.0369, 0.7157, 0.7517], ["C", "2i", 0.0527, 0.1854, 0.685], ["C", "2i", 0.0707, 0.3305, 0.4107], ["C", "2i", 0.1322, 0.8962, 0.3748], ["C", "2i", 0.18, 0.4703, 0.2514], ["C", "2i", 0.1919, 0.1829, 0.8175], ["C", "2i", 0.2339, 0.4471, 0.4942], ["C", "2i", 0.2882, 0.5176, 0.4137], ["C", "2i", 0.351, 0.0371, 0.3432], ["C", "2i", 0.3653, 0.0912, 0.2244], ["C", "2i", 0.3732, 0.2703, 0.8512], ["H", "2i", 0.0627, 0.6851, 0.9604], ["H", "2i", 0.1216, 0.8055, 0.5637], ["H", "2i", 0.1609, 0.8104, 0.8161], ["H", "2i", 0.3011, 0.1882, 0.2311], ["H", "2i", 0.316, 0.483, 0.6208], ["H", "2i", 0.308, 0.9848, 0.0948], ["H", "2i", 0.3849, 0.3978, 0.8759], ["H", "2i", 0.3975, 0.1434, 0.4735], ["H", "2i", 0.4138, 0.6091, 0.4765], ["H", "2i", 0.4018, 0.1974, 0.7415], ["H", "2i", 0.4214, 0.9456, 0.3432], ["H", "2i", 0.5016, 0.1402, 0.2549], ["O", "2i", 0.169, 0.9577, 0.2876], ["O", "2i", 0.1687, 0.1118, 0.8891], ["O", "2i", 0.2434, 0.9062, 0.497], ["N", "2i", 0.0075, 0.2564, 0.4854], ["N", "2i", 0.1099, 0.2573, 0.6142], ["Cl", "2i", 0.2501, 0.5587, 0.1516], ["Cl", "2i", 0.4666, 0.718, 0.9736]], "relaxed_in": "r²SCAN+rVV10", "before_relaxation": {"source": "a measured one from the Crystallography Open Database", "space_group": "P-1", "cell": {"a": 8.645, "b": 9.725, "c": 9.994, "alpha": 116, "beta": 108.72, "gamma": 96.45}, "sites": [["C", "2i", 0.0195, 0.3614, 0.1783], ["C", "2i", 0.0351, 0.7085, 0.7442], ["C", "2i", 0.052, 0.1834, 0.6806], ["C", "2i", 0.0661, 0.3299, 0.4117], ["C", "2i", 0.1323, 0.9003, 0.3799], ["C", "2i", 0.1775, 0.4732, 0.2622], ["C", "2i", 0.1923, 0.1826, 0.8131], ["C", "2i", 0.225, 0.4411, 0.4953], ["C", "2i", 0.2804, 0.5136, 0.4192], ["C", "2i", 0.3399, 0.0318, 0.3356], ["C", "2i", 0.3457, 0.0832, 0.2152], ["C", "2i", 0.3672, 0.2758, 0.8529], ["H", "2i", 0.0493, 0.6667, 0.9283], ["H", "2i", 0.108, 0.802, 0.568], ["H", "2i", 0.1428, 0.7831, 0.799], ["H", "2i", 0.278, 0.1551, 0.2158], ["H", "2i", 0.2943, 0.4673, 0.6012], ["H", "2i", 0.301, 0.9907, 0.1076], ["H", "2i", 0.368, 0.3841, 0.8775], ["H", "2i", 0.3846, 0.1244, 0.4448], ["H", "2i", 0.3872, 0.5896, 0.4745], ["H", "2i", 0.3935, 0.2265, 0.7583], ["H", "2i", 0.4087, 0.9598, 0.3366], ["H", "2i", 0.4619, 0.1366, 0.2452], ["O", "2i", 0.1626, 0.9511, 0.2852], ["O", "2i", 0.1713, 0.1079, 0.8773], ["O", "2i", 0.241, 0.9139, 0.5001], ["N", "2i", 0.0022, 0.254, 0.4833], ["N", "2i", 0.1056, 0.2539, 0.611], ["Cl", "2i", 0.2477, 0.5627, 0.166], ["Cl", "2i", 0.4734, 0.7173, 0.9779]]}}, "values": {"formation_energy_eV_per_atom": -0.222, "energy_above_hull_meV_per_atom": 325, "cohesive_energy_eV_per_atom": 4.78, "band_gap_eV": 2.36, "gap_is_direct": true, "least_direct_gap_eV": 2.36, "density_g_per_cm3": 1.61, "volume_Å3_per_atom": 10.1, "magnetic_order": "none", "covalent_groups_of_non_metals_per_formula_unit": {"C12H12Cl2N2O3": 1}, "dimensions_of_bonding": 0, "is_polar": false, "nearest_neighbours_Å": {"H–N": 1.03, "C–H": 1.08, "C–O": 1.21, "N–N": 1.29, "C–N": 1.32, "C–C": 1.38, "C–Cl": 1.74}, "neighbours": {"C1, C2, C8 and C9": "1 H at 1.08 Å and 2 C at 1.38 to 1.40 Å (C–C–C 119 to 120°)", "C3 and C4": "1 N at 1.32 to 1.40 Å and 2 C at 1.39 to 1.48 Å", "C5": "2 O at 1.23 and 1.32 Å (123° apart) and 1 C at 1.47 Å", "C6": "2 C at 1.39 Å (122° apart) and 1 Cl at 1.74 Å", "C7": "1 O at 1.21 Å and 2 C at 1.48 and 1.53 Å", "C10": "2 H at 1.09 Å (108° apart), 1 O at 1.45 Å and 1 C at 1.50 Å (O–C–C 107°)", "C11": "3 H at 1.09 Å and 1 C at 1.50 Å", "C12": "2 H at 1.09 Å (109° apart), 1 C at 1.53 Å and 1 Cl at 1.78 Å (C–C–Cl 112°)", "H1, H3, H4, H5, H6, H7, H8, H9, H10, H11 and H12": "1 C at 1.08 to 1.09 Å", "H2": "1 N at 1.03 Å, facing 1 O at 1.78 Å (N–H···O 132°)", "O1": "2 C at 1.32 and 1.45 Å (116° apart)", "O2 and O3": "1 C at 1.21 to 1.23 Å", "N1": "1 H at 1.03 Å, 1 N at 1.29 Å and 1 C at 1.40 Å (N–N–C 121°)", "N2": "1 N at 1.29 Å and 1 C at 1.32 Å (N–N–C 122°)", "Cl1 and Cl2": "1 C at 1.74 to 1.78 Å"}, "lowest_mixture_of_other_formulas": [{"formula": "NH4Cl", "space_group": "P-43m", "share_of_atoms": 0.387, "formation_energy_eV_per_atom": -0.706, "structure_is_from": "the Materials Project"}, {"formula": "C", "share_of_atoms": 0.371}, {"formula": "H2O", "space_group": "R-3", "share_of_atoms": 0.194, "formation_energy_eV_per_atom": -1.067, "structure_is_from": "the Materials Project"}, {"formula": "CO2", "space_group": "Pa-3", "share_of_atoms": 0.048, "formation_energy_eV_per_atom": -1.384, "structure_is_from": "the Materials Project"}], "energy_above_that_mixture_meV_per_atom": 325}, "measured": ["Measured at an unlisted temperature: a = 8.645 Å, b = 9.725 Å, c = 9.994 Å, α = 116.00°, β = 108.72° and γ = 96.45° (Alpaslan et al., Acta Crystallographica E, 2008; COD 2217497). The relaxed volume is 8.3% smaller. In the measured cell, the relaxed fractional coordinates put every atom but H within 0.16 Å of its measured place, and every H within 0.32 Å. A measured place of H is often rough, above all where it was found with X-rays, which hardly see H and put it too near the atom that it is bonded to."], "notes_on_the_results": {"notes": ["DFT reaches this structure both by itself and after a learned potential has taken the relaxation's first steps. No distortion of lower symmetry was looked for, except any that an order of spins or orbitals brings, so the crystal may be unstable against one.", "Its volume ends 8% smaller than in the measured structure from which it began. The calculation leaves out thermal and zero-point expansion.", "The strongest bonds, judged by their lengths, form separate C₁₂H₁₂O₃N₂Cl₂ groups, and the shortest contact between those is H–H at 2.20 Å. Between atoms other than H it is C–N at 3.15 Å.", "No moments survive from a start with parallel spins.", "The band gap is direct, at the zone-boundary point k = (0.5, −0.5, 0). The conduction bands are as low at Γ, to within 0.01 eV. Here k is in the reciprocal axes of the conventional cell."]}, "run_times": {"relaxation_and_ground_state": ["The learned potential PET-MAD, first guess at the structure, which DFT may not use (62 atoms): 50 s on 4 vCPUs (AMD EPYC).", "r²SCAN+rVV10 single point, 2 runs (62 atoms, spin-polarised): 15 s (18 k-points) and 19 s (3×3×3 k-mesh) on 16 vCPUs (AMD EPYC).", "r²SCAN+rVV10 relaxation, 4 runs (62 atoms): from 17 s (3×3×3 k-mesh, 2 steps) to 49 s (18 k-points, 15 steps) on 16 vCPUs (AMD EPYC), summing to 1.8 min.", "r²SCAN+rVV10 single point with band energies, 2 runs (62 atoms, 3×3×3 k-mesh): 16 s (bands at 46 k-points) and 31 s (bands at 96 k-points) on 16 vCPUs (AMD EPYC).", "Together these used 54 vCPU-minutes."]}}